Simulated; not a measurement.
{"material": "amorphous SiO₂/largely crystalline HfO₂ with an oxide layer of 75% Te and 25% Zr", "family": "dipole layers between amorphous silica and largely crystalline hafnia", "design": {"dopant": "Te", "codopant": "Zr", "share": 25}, "added_cations_1e14_per_cm2": {"Te": 5.44, "Zr": 1.81}, "method": "Learned potentials made this structure. NEP89 quenched the two films, and PET-MAD relaxed them, and then, with every mass set to 25 u, melted the middle of the stack at 5000 K, held it at 3200 K for 4.5 ps, cooled it to 1400 K in 9 ps and then to 100 K, and relaxed it. r²SCAN at 500 eV (PAW, Γ point, dipole correction) then relaxed it for up to 12 steps, towards 0.12 eV/Å. Atoms tagged 0 stayed where the potentials put them, and those tagged 2 moved as one body. The undoped stacks' and crystalline oxides' values were calculated beforehand in the DFT code, with the same PAW files. A threshold shift is the vacuum step of a blank, which is the same stack with a layer of HfO₂, less this stack's.", "check_against_measurements": "This method missed its check: for six elements, differences between mean shifts were 0.32 V off, where 0.25 was allowed and predicting no change gives 0.44. That supports a large change's direction, and not its size. The other quantities are unchecked. No measured shift was compared for Te. No measured shift was compared for Zr.", "limits": "There is no silicon channel, gate metal or fixed charge, and the layer was put at the interface by hand. The potentials have no explicit long-range electrostatics. PET-MAD's energies favour large dipoles more than r²SCAN's do, so it probably exaggerates differences between layers. The slab's free faces can set its gap. The melt's height is fixed by an assumed volume for each oxide, which the added thickness mostly repeats.", "note": "This is one small glass. Its step scatters from glass to glass by 0.6 to 1.2 V, depending on the layer, so only the mean of many is a prediction. A state's shares are as the DFT code divides it among the atoms, and another division would give other shares.", "zero_of_the_shifts": "The blank only adds HfO₂ to HfO₂, which should shift nothing, yet its vacuum step lies 0.26 ± 0.05 V from that of the stack with no layer, for an unknown cause. So the zero of these shifts is unsure by about that much, and those from the blank were mostly more negative than the measured ones.", "threshold_shift_of_all_cells_V": {"mean": -0.697, "standard_error": 0.067, "cells": 126, "mean_from_the_stack_with_no_layer": -0.439}, "r2SCAN": {"vacuum_step_hafnia_less_silica_eV": -0.642, "slab_gap_eV": 3.966, "highest_filled_state_shares": {"O": 0.91, "Si": 0.0, "Hf": 0.03, "Te": 0.04, "Zr": 0.01}, "lowest_empty_state_shares": {"O": 0.46, "Si": 0.0, "Hf": 0.09, "Te": 0.39, "Zr": 0.05}, "threshold_shift_V": -1.282, "largest_force_left_eV_per_angstrom": 0.262, "dopants": {"Te": {"effective_coordination_number": 2.95, "oxygen_bond_angstrom": 1.886, "share_of_its_oxygens_on_Si": 0.28, "share_of_its_oxygens_on_Hf": 0.5}, "Zr": {"effective_coordination_number": 5.55, "oxygen_bond_angstrom": 2.069, "share_of_its_oxygens_on_Si": 0.08, "share_of_its_oxygens_on_Hf": 0.75}}, "Si_O_Si_bridges": 45, "oxygens_on_one_Si": 6, "O_O_bonds": 0}, "structure_from_the_learned_potentials": {"cell_angstrom": [10.5, 10.5, 30.0], "elements": "O O O O O Si O Si O O O O Si O Si O Si O Si O O O O Si O Si Si Si O Si O O O Si O Si Si O Si Si O O Si O O Si O Si O O O O O O O Si Si O O O O Si O O O O O O Si O O Si O O O O Hf O Hf Hf Hf Hf O O O O O O O Hf O O O O O O Hf O Hf Hf O O O O O O Hf O O O O Hf O Hf O O O Hf O Hf O O O O Hf O O O O O Hf Hf Hf O O Hf Hf O O Hf O Hf Hf Hf O O O O Te O Te Te O O O Te O Zr Te Zr O O O O Te O O O", "tags": "111010001010100110011111111010010001111111010010001100111010000001000010112111222221212221211121221211112122112121212222221122122212111112112112111111111111111111111111", "positions_angstrom": [[3.959, 2.002, 10.196], [2.467, 7.775, 10.061], [5.659, 5.887, 11.551], [7.817, 4.798, 8.112], [10.378, 3.742, 12.311], [1.522, 1.25, 6.361], [5.402, 3.393, 7.855], [4.64, 0.647, 6.492], [6.04, 9.755, 13.137], [2.52, 8.545, 5.541], [4.042, 4.701, 9.871], [1.077, 5.396, 6.842], [4.317, 0.582, 9.514], [9.558, 6.74, 8.073], [8.636, 4.002, 6.956], [9.424, 0.859, 9.058], [2.826, 7.645, 11.646], [3.071, 0.876, 6.247], [10.462, 2.067, 8.715], [4.005, 8.696, 11.974], [1.7, 8.086, 12.693], [7.62, 6.677, 10.032], [4.148, 0.934, 12.58], [9.643, 5.071, 11.758], [0.099, 0.984, 11.928], [0.225, 7.741, 13.249], [4.869, 10.039, 12.098], [1.106, 8.886, 6.258], [8.08, 5.131, 12.169], [4.436, 5.568, 5.86], [0.708, 10.421, 5.798], [0.615, 2.731, 10.01], [4.964, 9.688, 5.859], [10.241, 6.297, 6.654], [1.336, 2.779, 5.756], [6.535, 8.35, 13.822], [4.313, 5.071, 11.414], [8.234, 10.403, 11.424], [3.668, 2.283, 11.783], [9.415, 0.066, 12.548], [3.157, 6.081, 11.923], [9.694, 5.187, 10.127], [2.011, 4.146, 6.388], [9.851, 9.045, 12.882], [1.316, 8.785, 7.885], [4.153, 4.334, 8.34], [2.129, 2.505, 12.126], [5.995, 3.208, 6.331], [0.04, 7.7, 5.876], [4.352, 5.691, 7.481], [10.293, 6.38, 12.497], [9.008, 0.83, 13.892], [7.597, 3.036, 6.225], [9.241, 5.176, 5.986], [2.961, 10.229, 9.426], [0.604, 2.482, 11.603], [7.182, 6.337, 11.582], [9.753, 3.099, 7.697], [7.3, 7.568, 12.626], [5.626, 4.54, 5.466], [3.855, 8.33, 7.78], [4.02, 8.399, 6.15], [4.667, 7.1, 5.414], [5.421, 1.825, 5.727], [1.115, 1.322, 7.906], [5.349, 10.356, 10.559], [2.792, 3.655, 7.741], [5.012, 0.698, 8.077], [2.661, 8.774, 8.802], [3.067, 4.83, 5.346], [4.402, 3.658, 12.21], [8.626, 5.834, 9.042], [5.798, 7.552, 17.116], [5.678, 5.417, 20.93], [2.241, 1.923, 24.653], [0.278, 7.541, 14.883], [3.973, 9.304, 20.534], [9.286, 3.0, 20.72], [7.49, 8.32, 24.226], [2.239, 5.734, 23.13], [0.49, 8.321, 24.228], [0.491, 3.07, 24.228], [7.491, 6.847, 22.838], [9.216, 0.046, 21.068], [0.49, 9.572, 22.643], [2.272, 0.23, 20.986], [0.491, 1.599, 22.838], [5.741, 7.175, 24.652], [0.491, 4.322, 22.645], [5.696, 6.73, 19.332], [9.238, 9.614, 24.599], [3.826, 5.812, 15.923], [3.985, 0.151, 19.013], [0.52, 5.639, 19.24], [9.239, 1.923, 24.652], [7.322, 2.606, 18.766], [3.991, 8.32, 24.229], [7.489, 1.598, 22.838], [5.803, 1.222, 19.156], [5.74, 5.734, 23.13], [1.921, 4.464, 16.932], [6.208, 0.35, 16.995], [0.593, 2.836, 18.705], [2.388, 5.433, 20.972], [2.24, 7.174, 24.654], [9.523, 8.124, 20.24], [5.739, 0.485, 23.127], [9.24, 7.173, 24.653], [5.709, 0.177, 20.96], [2.042, 8.184, 20.531], [3.988, 4.32, 22.647], [0.449, 9.566, 20.536], [7.49, 9.571, 22.642], [2.316, 6.659, 19.273], [3.988, 9.57, 22.644], [2.001, 1.556, 16.967], [2.238, 9.615, 24.602], [2.239, 0.485, 23.128], [0.49, 6.848, 22.839], [9.24, 0.485, 23.127], [5.74, 1.924, 24.652], [5.739, 4.366, 24.604], [5.719, 2.815, 20.661], [7.451, 5.247, 18.958], [7.49, 3.07, 24.228], [3.99, 1.598, 22.839], [9.099, 5.517, 20.944], [3.99, 6.847, 22.842], [7.488, 4.321, 22.645], [2.237, 4.365, 24.605], [7.535, 3.874, 20.576], [9.24, 5.734, 23.129], [7.651, 9.192, 20.604], [9.512, 4.744, 17.319], [0.867, 10.409, 18.817], [2.267, 1.339, 19.088], [4.022, 3.971, 20.489], [9.24, 4.363, 24.601], [4.091, 2.704, 18.626], [9.165, 6.465, 19.094], [5.74, 9.616, 24.601], [0.465, 4.018, 20.54], [3.987, 4.041, 16.968], [3.99, 3.07, 24.229], [8.09, 2.695, 10.758], [2.247, 2.88, 20.547], [5.244, 7.444, 14.285], [5.899, 4.439, 16.744], [4.265, 7.6, 15.943], [7.347, 10.308, 19.041], [0.38, 8.629, 16.527], [7.579, 0.878, 15.26], [3.631, 10.117, 15.532], [8.198, 2.576, 15.842], [9.344, 7.89, 17.348], [2.801, 1.212, 15.241], [1.559, 7.543, 17.504], [7.618, 3.833, 17.276], [0.412, 3.388, 16.901], [7.334, 9.162, 17.257], [3.985, 5.308, 18.851], [5.764, 8.147, 20.788], [7.346, 8.772, 15.124], [4.081, 2.585, 15.562], [7.752, 1.104, 9.991], [4.012, 7.835, 19.055], [7.44, 7.766, 18.969], [8.775, 10.446, 16.433]]}, "structure_after_r2SCAN": {"cell_angstrom": [10.5, 10.5, 30.0], "elements": "O O O O O Si O Si O O O O Si O Si O Si O Si O O O O Si O Si Si Si O Si O O O Si O Si Si O Si Si O O Si O O Si O Si O O O O O O O Si Si O O O O Si O O O O O O Si O O Si O O O O Hf O Hf Hf Hf Hf O O O O O O O Hf O O O O O O Hf O Hf Hf O O O O O O Hf O O O O Hf O Hf O O O Hf O Hf O O O O Hf O O O O O Hf Hf Hf O O Hf Hf O O Hf O Hf Hf Hf O O O O Te O Te Te O O O Te O Zr Te Zr O O O O Te O O O", "tags": "111010001010100110011111111010010001111111010010001100111010000001000010112111222221212221211121221211112122112121212222221122122212111112112112111111111111111111111111", "positions_angstrom": [[3.834, 2.034, 10.171], [2.436, 7.766, 10.048], [5.644, 5.868, 11.444], [7.817, 4.798, 8.112], [10.182, 3.621, 12.273], [1.522, 1.25, 6.361], [5.402, 3.393, 7.855], [4.64, 0.647, 6.492], [5.953, 9.778, 13.143], [2.52, 8.545, 5.541], [3.979, 4.698, 9.86], [1.077, 5.396, 6.842], [4.277, 0.634, 9.507], [9.558, 6.74, 8.073], [8.636, 4.002, 6.956], [9.483, 0.834, 9.086], [2.817, 7.644, 11.631], [3.071, 0.876, 6.247], [10.462, 2.067, 8.715], [3.982, 8.727, 11.892], [1.71, 8.052, 12.706], [7.633, 6.714, 9.998], [4.029, 0.95, 12.545], [9.598, 5.039, 11.75], [0.09, 0.92, 11.854], [0.231, 7.664, 13.23], [4.802, 10.083, 12.09], [1.106, 8.886, 6.258], [8.038, 5.17, 12.147], [4.436, 5.568, 5.86], [0.708, 10.421, 5.798], [0.593, 2.75, 10.009], [4.964, 9.688, 5.859], [10.241, 6.297, 6.654], [1.336, 2.779, 5.756], [6.414, 8.326, 13.756], [4.29, 5.067, 11.39], [8.204, 10.341, 11.358], [3.594, 2.318, 11.767], [9.421, -0.059, 12.423], [3.161, 6.089, 11.919], [9.654, 5.141, 10.121], [2.011, 4.146, 6.388], [9.853, 8.922, 12.712], [1.316, 8.785, 7.885], [4.153, 4.334, 8.34], [2.058, 2.573, 12.145], [5.995, 3.208, 6.331], [0.04, 7.7, 5.876], [4.352, 5.691, 7.481], [10.348, 6.279, 12.477], [9.051, 0.652, 13.822], [7.597, 3.036, 6.225], [9.241, 5.176, 5.986], [2.958, 10.228, 9.418], [0.554, 2.444, 11.588], [7.142, 6.361, 11.525], [9.753, 3.099, 7.697], [7.193, 7.615, 12.527], [5.626, 4.54, 5.466], [3.855, 8.33, 7.78], [4.02, 8.399, 6.15], [4.667, 7.1, 5.414], [5.421, 1.825, 5.727], [1.115, 1.322, 7.906], [5.328, 10.447, 10.566], [2.792, 3.655, 7.741], [5.012, 0.698, 8.077], [2.661, 8.774, 8.802], [3.067, 4.83, 5.346], [4.372, 3.663, 12.196], [8.626, 5.834, 9.042], [5.773, 7.244, 16.931], [5.578, 4.969, 20.765], [2.109, 1.436, 24.466], [0.195, 7.494, 14.84], [3.815, 8.869, 20.336], [9.111, 2.574, 20.526], [7.359, 7.833, 24.039], [2.107, 5.247, 22.944], [0.358, 7.834, 24.042], [0.359, 2.583, 24.041], [7.359, 6.36, 22.651], [9.122, -0.383, 20.895], [0.358, 9.085, 22.457], [2.115, -0.214, 20.79], [0.359, 1.112, 22.652], [5.61, 6.688, 24.465], [0.359, 3.835, 22.459], [5.597, 6.347, 19.202], [9.106, 9.127, 24.413], [3.761, 5.615, 15.827], [3.811, -0.237, 18.839], [0.365, 5.324, 19.177], [9.108, 1.436, 24.465], [7.125, 2.295, 18.506], [3.859, 7.833, 24.043], [7.358, 1.11, 22.651], [5.677, 0.799, 18.91], [5.608, 5.247, 22.943], [1.874, 4.372, 17.216], [5.983, -0.059, 16.962], [0.268, 2.559, 18.444], [2.317, 4.98, 20.747], [2.108, 6.686, 24.468], [9.384, 7.7, 20.155], [5.608, -0.002, 22.941], [9.108, 6.686, 24.467], [5.584, -0.28, 20.738], [1.922, 7.726, 20.297], [3.856, 3.833, 22.46], [0.341, 9.101, 20.368], [7.358, 9.084, 22.456], [2.228, 6.175, 19.013], [3.856, 9.083, 22.458], [1.769, 1.207, 16.799], [2.106, 9.128, 24.416], [2.108, -0.002, 22.942], [0.359, 6.361, 22.652], [9.108, -0.002, 22.94], [5.608, 1.437, 24.466], [5.608, 3.879, 24.418], [5.568, 2.375, 20.46], [7.293, 4.915, 18.759], [7.358, 2.582, 24.042], [3.859, 1.111, 22.653], [8.921, 5.066, 20.75], [3.858, 6.36, 22.655], [7.356, 3.834, 22.458], [2.105, 3.878, 24.418], [7.364, 3.464, 20.382], [9.109, 5.247, 22.943], [7.52, 8.826, 20.433], [9.378, 4.638, 17.162], [0.747, 9.914, 18.583], [2.131, 0.924, 18.843], [3.888, 3.528, 20.287], [9.108, 3.876, 24.415], [3.932, 2.319, 18.366], [9.031, 6.127, 18.948], [5.609, 9.128, 24.415], [0.276, 3.608, 20.349], [3.891, 3.76, 16.789], [3.858, 2.582, 24.043], [7.487, 2.398, 10.291], [2.067, 2.452, 20.26], [5.138, 7.402, 14.203], [5.791, 3.923, 16.351], [4.19, 7.403, 15.892], [7.34, 10.018, 18.906], [0.349, 8.52, 16.566], [7.688, 0.728, 15.174], [3.481, 10.014, 15.22], [8.419, 2.38, 15.771], [9.295, 7.745, 17.308], [2.412, 0.962, 15.023], [1.458, 7.262, 17.374], [7.496, 3.581, 17.103], [0.342, 3.391, 16.778], [7.257, 8.888, 17.151], [4.006, 4.906, 18.674], [5.611, 7.718, 20.648], [7.315, 8.681, 15.015], [3.496, 2.514, 15.251], [7.692, 0.716, 9.731], [3.906, 7.424, 18.831], [7.318, 7.439, 18.822], [8.716, 10.282, 16.411]]}, "run_times": ["melt and quench of 2 cells with the learned potential PET-MAD, 64 runs (168 atoms): 2,189 to 7,628 s each on 4 vCPUs (AMD EPYC, Intel Xeon).", "r²SCAN relaxation, 128 runs (168 atoms): 124 to 956 s each on 16 vCPUs (AMD EPYC, Intel Xeon).", "HSE06 single point, 3 runs (168 atoms): 392 to 545 s each on 16 vCPUs (AMD EPYC)."]}